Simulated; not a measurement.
{"material": "amorphous SiO₂/largely crystalline HfO₂ with an oxide layer of 50% Dy and 50% Ta", "family": "dipole layers between amorphous silica and largely crystalline hafnia", "design": {"dopant": "Ta", "codopant": "Dy", "share": 50}, "added_cations_1e14_per_cm2": {"Dy": 3.63, "Ta": 3.63}, "method": "Learned potentials made this structure. NEP89 quenched the two films, and PET-MAD relaxed them, and then, with every mass set to 25 u, melted the middle of the stack at 5000 K, held it at 3200 K for 4.5 ps, cooled it to 1400 K in 9 ps and then to 100 K, and relaxed it. r²SCAN in our DFT code at 500 eV (PAW, Γ point, dipole correction) then relaxed it for up to 12 steps, towards 0.12 eV/Å. Atoms tagged 0 stayed where the potentials put them, and those tagged 2 moved as one body. The undoped stacks' and crystalline oxides' values were calculated beforehand in our DFT code, with the same PAW files. A threshold shift is the vacuum step of a blank, which is the same stack with a layer of HfO₂, less this stack's. The learned potential is poor for open 4f shells, so it melted Y in place of Dy, and only the DFT relaxation tells the two apart. There Dy is trivalent, with its 4f electrons held in the core, so their levels are left out of the gap.", "check_against_measurements": "This method missed its check: for six elements, differences between mean shifts were 0.32 V off, where 0.25 was allowed and predicting no change gives 0.44. That supports a large change's direction, and not its size. The other quantities are unchecked. Measured with Dy alone, in other stacks: about −0.25 V from a 1 nm cap, of which an unknown share reached the interface (Van Elshocht et al., Journal of Vacuum Science and Technology B 27, 209, 2009).", "limits": "There is no silicon channel, gate metal or fixed charge, and the layer was put at the interface by hand. The potentials have no explicit long-range electrostatics. PET-MAD's energies favour large dipoles more than r²SCAN's do, so it probably exaggerates differences between layers. The slab's free faces can set its gap. The melt's height is fixed by an assumed volume for each oxide, which the added thickness mostly repeats.", "note": "This is one small glass. Its step scatters from glass to glass by 0.6 to 1.2 V, depending on the layer, so only the mean of many is a prediction. A state's shares are as our DFT code divides it among the atoms, and another division would give other shares.", "caution": "Some of these results are doubtful; see the notes after them.", "zero_of_the_shifts": "The blank only adds HfO₂ to HfO₂, which should shift nothing, yet its vacuum step lies 0.26 ± 0.05 V from that of the stack with no layer, for an unknown cause. So the zero of these shifts is unsure by about that much, and those from the blank were mostly more negative than the measured ones. This layer's mean shift is negative from the blank and positive from the stack with no layer, so the calculation doesn't show which way it moves a threshold.", "threshold_shift_of_all_cells_V": {"mean": -0.116, "standard_error": 0.074, "cells": 128, "mean_from_the_stack_with_no_layer": 0.149}, "r2SCAN": {"vacuum_step_hafnia_less_silica_eV": -1.486, "slab_gap_eV": 4.427, "highest_filled_state_shares": {"O": 0.95, "Si": 0.0, "Hf": 0.02, "Dy": 0.01, "Ta": 0.01}, "lowest_empty_state_shares": {"O": 0.37, "Si": 0.0, "Hf": 0.2, "Dy": 0.03, "Ta": 0.4}, "threshold_shift_V": 0.257, "largest_force_left_eV_per_angstrom": 0.636, "dopants": {"Dy": {"effective_coordination_number": 4.67, "oxygen_bond_angstrom": 2.228, "share_of_its_oxygens_on_Si": 0.2, "share_of_its_oxygens_on_Hf": 0.53}, "Ta": {"effective_coordination_number": 5.01, "oxygen_bond_angstrom": 1.943, "share_of_its_oxygens_on_Si": 0.38, "share_of_its_oxygens_on_Hf": 0.38}}, "Si_O_Si_bridges": 42, "oxygens_on_one_Si": 12, "O_O_bonds": 0}, "structure_from_the_learned_potentials": {"cell_angstrom": [10.5, 10.5, 30.0], "elements": "O Si O O Si Si O O O O O Si O Si O Si O O Si O O O O Si Si O Si O Si O Si O O O Si Si O O Si O O O Si O Si O Si Si Si O O O Si Si O O O Si O O O O O O O Si O O O O O O O O O Hf Hf O O O O O O O O Hf O O O O O O O Hf O O O O O O Hf Hf O O O O Hf O Hf Hf O O O Hf Hf O O O O Hf O O O Hf O Hf O O O Hf Hf Hf O Hf O Hf O Hf Hf Hf Hf O O Hf O O O O O O O O Dy O O O Ta Ta Dy O O Ta O O Ta Dy O Dy", "tags": "100000110010011000101101101111001010101110010001001100001110001000001010212211122222122112221212211112211111122111121221112122222222221111221111111111111111111111111111", "positions_angstrom": [[8.877, 9.405, 9.866], [5.124, 1.172, 6.454], [5.323, 3.706, 8.792], [8.865, 1.651, 6.156], [7.66, 2.62, 6.675], [10.136, 1.412, 7.126], [6.973, 2.237, 12.801], [3.178, 0.178, 10.972], [8.237, 4.099, 6.423], [4.528, 6.225, 8.798], [6.17, 8.853, 14.682], [8.641, 9.618, 8.283], [7.549, 8.554, 5.432], [3.275, 0.967, 12.397], [2.958, 2.551, 12.153], [0.167, 6.698, 8.818], [8.772, 8.165, 7.581], [3.753, 8.69, 9.258], [2.681, 9.878, 9.635], [9.89, 0.076, 8.005], [9.707, 3.529, 10.782], [4.84, 0.888, 12.808], [0.75, 8.021, 8.021], [5.081, 7.819, 14.04], [10.255, 9.99, 10.596], [2.434, 0.303, 8.317], [6.491, 8.515, 11.519], [5.242, 8.008, 12.415], [2.355, 3.6, 11.073], [3.43, 4.46, 10.268], [5.025, 7.752, 8.842], [9.002, 6.321, 5.613], [6.011, 1.789, 10.499], [10.246, 2.674, 8.155], [6.792, 2.515, 14.406], [6.013, 2.256, 8.988], [10.164, 9.39, 12.084], [3.163, 4.462, 7.394], [10.493, 2.512, 9.788], [1.325, 4.575, 11.857], [6.773, 10.118, 11.672], [3.552, 1.296, 6.073], [1.809, 5.321, 7.092], [2.503, 0.463, 13.749], [9.44, 5.14, 6.641], [1.423, 5.681, 8.645], [2.34, 0.419, 6.707], [10.248, 4.25, 12.151], [8.935, 7.883, 5.973], [7.305, 10.165, 7.559], [1.189, 9.442, 10.073], [10.269, 3.472, 13.6], [4.047, 4.688, 8.786], [1.264, 8.144, 6.472], [5.156, 1.198, 8.091], [0.493, 4.634, 6.372], [6.175, 8.072, 9.969], [6.197, 1.102, 11.943], [10.155, 1.086, 10.464], [9.471, 5.82, 8.119], [0.996, 1.225, 6.302], [10.416, 8.448, 5.568], [9.341, 5.542, 12.353], [2.024, 6.709, 6.226], [6.22, 2.295, 5.963], [6.49, 9.203, 6.511], [7.465, 2.416, 8.279], [5.609, 8.139, 7.366], [10.362, 7.054, 10.359], [2.268, 9.375, 6.185], [1.579, 2.748, 9.941], [5.518, 10.246, 5.776], [4.408, 5.032, 24.518], [3.369, 2.741, 18.213], [6.892, 10.281, 22.751], [8.367, 3.282, 24.138], [10.027, 3.365, 20.327], [5.299, 8.466, 20.966], [7.646, 0.675, 17.535], [1.642, 3.278, 22.752], [4.41, 8.53, 24.515], [6.889, 3.282, 22.755], [9.615, 3.29, 22.55], [4.41, 1.531, 24.515], [5.549, 4.972, 20.91], [5.777, 5.032, 23.045], [4.368, 10.283, 22.558], [0.876, 3.358, 18.853], [0.356, 5.157, 20.949], [1.642, 6.778, 22.754], [1.968, 1.526, 24.565], [9.662, 1.533, 24.504], [9.541, 2.723, 16.45], [0.529, 5.029, 23.037], [1.598, 1.24, 16.758], [7.222, 8.532, 24.566], [1.967, 5.026, 24.567], [10.069, 7.414, 18.542], [6.05, 3.224, 18.963], [5.687, 1.599, 20.958], [1.809, 1.466, 18.779], [0.532, 8.527, 23.035], [4.364, 6.784, 22.56], [7.686, 7.012, 19.976], [5.296, 6.769, 18.97], [0.479, 1.51, 20.869], [6.87, 1.281, 19.261], [3.146, 1.476, 20.444], [6.485, 8.504, 19.252], [0.532, 1.528, 23.034], [7.223, 1.53, 24.565], [2.14, 6.483, 18.086], [9.546, 5.689, 15.744], [9.618, 6.69, 20.379], [6.776, 5.201, 19.168], [1.968, 8.529, 24.566], [2.63, 10.069, 18.759], [6.891, 6.781, 22.756], [1.645, 10.279, 22.749], [4.397, 3.109, 20.282], [6.964, 8.51, 17.32], [7.507, 3.886, 14.88], [9.661, 5.034, 24.511], [9.645, 10.432, 20.447], [9.662, 8.53, 24.506], [8.368, 6.78, 24.139], [4.362, 3.287, 22.56], [9.615, 6.782, 22.55], [7.22, 5.031, 24.568], [3.113, 3.277, 24.144], [8.369, 10.28, 24.136], [5.78, 1.531, 23.044], [9.618, 10.282, 22.55], [3.115, 10.277, 24.141], [2.804, 8.162, 20.253], [5.898, 4.874, 15.753], [0.08, 10.446, 18.676], [4.022, 6.61, 20.472], [3.114, 6.777, 24.144], [5.78, 8.532, 23.043], [3.877, 10.024, 20.407], [7.809, 9.877, 19.991], [3.215, 4.814, 19.812], [1.404, 8.4, 18.414], [8.623, 1.851, 20.025], [8.67, 4.738, 19.689], [5.551, 6.332, 14.541], [8.78, 9.461, 15.731], [0.234, 7.449, 13.635], [5.035, 0.24, 16.32], [0.038, 8.553, 20.841], [5.364, 10.26, 19.09], [1.643, 8.886, 14.423], [1.484, 4.222, 16.229], [7.828, 7.794, 12.108], [4.127, 4.857, 16.856], [6.772, 10.073, 16.02], [2.56, 4.652, 17.82], [8.898, 7.502, 16.653], [7.348, 1.122, 14.999], [3.557, 8.105, 14.434], [10.235, 4.046, 15.441], [0.979, 8.776, 16.523], [5.264, 2.914, 14.996], [9.672, 7.421, 12.125], [3.532, 1.572, 15.749], [7.059, 5.554, 17.222], [9.832, 0.583, 16.688]]}, "structure_after_r2SCAN": {"cell_angstrom": [10.5, 10.5, 30.0], "elements": "O Si O O Si Si O O O O O Si O Si O Si O O Si O O O O Si Si O Si O Si O Si O O O Si Si O O Si O O O Si O Si O Si Si Si O O O Si Si O O O Si O O O O O O O Si O O O O O O O O O Hf Hf O O O O O O O O Hf O O O O O O O Hf O O O O O O Hf Hf O O O O Hf O Hf Hf O O O Hf Hf O O O O Hf O O O Hf O Hf O O O Hf Hf Hf O Hf O Hf O Hf Hf Hf Hf O O Hf O O O O O O O O Dy O O O Ta Ta Dy O O Ta O O Ta Dy O Dy", "tags": "100000110010011000101101101111001010101110010001001100001110001000001010212211122222122112221212211112211111122111121221112122222222221111221111111111111111111111111111", "positions_angstrom": [[8.905, 9.387, 9.868], [5.124, 1.172, 6.454], [5.323, 3.706, 8.792], [8.865, 1.651, 6.156], [7.66, 2.62, 6.675], [10.136, 1.412, 7.126], [7.066, 2.104, 12.601], [3.186, 0.193, 10.917], [8.237, 4.099, 6.423], [4.528, 6.225, 8.798], [5.956, 8.688, 14.418], [8.641, 9.618, 8.283], [7.549, 8.554, 5.432], [3.334, 0.956, 12.334], [3.113, 2.551, 12.092], [0.167, 6.698, 8.818], [8.772, 8.165, 7.581], [3.753, 8.69, 9.258], [2.691, 9.871, 9.615], [9.89, 0.076, 8.005], [9.702, 3.506, 10.726], [4.887, 0.748, 12.729], [0.75, 8.021, 8.021], [4.826, 7.718, 13.756], [10.294, 9.942, 10.59], [2.434, 0.303, 8.317], [6.46, 8.43, 11.425], [5.116, 7.927, 12.154], [2.383, 3.564, 11.07], [3.398, 4.481, 10.252], [5.025, 7.752, 8.842], [9.002, 6.321, 5.613], [5.939, 1.691, 10.444], [10.246, 2.674, 8.155], [6.778, 2.397, 14.172], [6.013, 2.256, 8.988], [10.263, 9.306, 12.085], [3.163, 4.462, 7.394], [10.51, 2.47, 9.778], [1.321, 4.449, 11.916], [6.807, 10.006, 11.574], [3.552, 1.296, 6.073], [1.809, 5.321, 7.092], [2.498, 0.5, 13.644], [9.44, 5.14, 6.641], [1.423, 5.681, 8.645], [2.34, 0.419, 6.707], [10.228, 4.15, 12.127], [8.935, 7.883, 5.973], [7.305, 10.165, 7.559], [1.217, 9.399, 10.059], [10.067, 3.29, 13.502], [4.047, 4.688, 8.786], [1.264, 8.144, 6.472], [5.156, 1.198, 8.091], [0.493, 4.634, 6.372], [6.255, 8.028, 9.867], [6.217, 0.972, 11.84], [10.19, 1.046, 10.481], [9.471, 5.82, 8.119], [0.996, 1.225, 6.302], [10.416, 8.448, 5.568], [9.398, 5.498, 12.359], [2.024, 6.709, 6.226], [6.22, 2.295, 5.963], [6.49, 9.203, 6.511], [7.465, 2.416, 8.279], [5.609, 8.139, 7.366], [10.335, 7.037, 10.363], [2.268, 9.375, 6.185], [1.595, 2.699, 9.954], [5.518, 10.246, 5.776], [4.182, 4.667, 24.09], [3.126, 2.412, 17.833], [6.666, 9.915, 22.322], [8.141, 2.916, 23.709], [9.802, 3.008, 19.933], [5.158, 8.121, 20.531], [7.541, 0.382, 17.264], [1.416, 2.912, 22.323], [4.184, 8.164, 24.086], [6.663, 2.917, 22.327], [9.388, 2.924, 22.122], [4.184, 1.166, 24.087], [5.301, 4.651, 20.501], [5.551, 4.667, 22.617], [4.141, 9.918, 22.13], [0.721, 3.035, 18.502], [0.142, 4.787, 20.534], [1.416, 6.412, 22.326], [1.742, 1.16, 24.137], [9.436, 1.168, 24.075], [9.144, 2.7, 16.492], [0.303, 4.663, 22.608], [1.38, 0.967, 16.362], [6.996, 8.167, 24.138], [1.741, 4.66, 24.138], [9.971, 7.039, 18.171], [5.826, 2.82, 18.675], [5.367, 1.094, 20.548], [1.58, 1.082, 18.447], [0.306, 8.162, 22.606], [4.138, 6.418, 22.131], [7.481, 6.63, 19.564], [5.079, 6.448, 18.535], [0.278, 1.155, 20.434], [6.656, 0.914, 18.93], [2.906, 1.153, 20.065], [6.339, 8.119, 18.759], [0.306, 1.162, 22.606], [6.997, 1.165, 24.137], [2.098, 6.193, 17.953], [8.921, 5.648, 15.56], [9.401, 6.309, 19.932], [6.562, 4.82, 18.83], [1.742, 8.164, 24.137], [2.484, 9.767, 18.379], [6.665, 6.415, 22.327], [1.419, 9.913, 22.32], [4.141, 2.769, 19.89], [7.052, 8.289, 16.887], [7.464, 3.793, 14.6], [9.434, 4.668, 24.083], [9.418, 10.077, 20.031], [9.436, 8.164, 24.078], [8.142, 6.414, 23.71], [4.136, 2.921, 22.132], [9.389, 6.417, 22.121], [6.994, 4.665, 24.14], [2.887, 2.912, 23.716], [8.142, 9.914, 23.707], [5.553, 1.165, 22.615], [9.392, 9.916, 22.121], [2.888, 9.912, 23.713], [2.646, 7.925, 19.969], [5.488, 4.686, 15.371], [-0.131, 10.165, 18.266], [3.789, 6.282, 20.011], [2.888, 6.412, 23.716], [5.554, 8.166, 22.615], [3.798, 9.746, 20.009], [7.6, 9.488, 19.619], [2.98, 4.427, 19.476], [1.269, 8.068, 18.262], [8.384, 1.482, 19.749], [8.473, 4.366, 19.278], [5.177, 6.188, 14.19], [8.699, 9.521, 15.233], [-0.149, 7.495, 13.852], [5.006, 0.185, 16.015], [-0.104, 8.205, 20.377], [5.214, 9.859, 18.601], [1.473, 9.008, 14.273], [0.821, 4.268, 16.112], [7.767, 7.692, 12.068], [3.65, 4.367, 16.274], [6.693, 9.889, 15.692], [2.167, 4.311, 17.491], [9.266, 7.632, 16.112], [7.327, 1.057, 14.841], [3.307, 8.087, 14.084], [9.528, 3.989, 15.262], [0.87, 8.438, 16.304], [5.217, 2.76, 14.624], [9.594, 7.377, 12.148], [3.466, 1.564, 15.631], [6.555, 5.019, 16.918], [9.588, 0.61, 16.358]]}, "notes_on_the_results": {"known_limit": "Where our DFT code holds a lanthanide's 4f shell in the core, it uses pslibrary's PAW files with an added f projector. That projector was set by agreement with VASP, so a repeat in VASP isn't wholly independent. "}, "run_times": ["melt and quench of 2 cells with the learned potential PET-MAD, 64 runs (168 atoms): 2,017 to 6,355 s each on 4 vCPUs (AMD EPYC, Intel Xeon).", "r²SCAN relaxation in our DFT code, 128 runs (168 atoms): 111 to 1,017 s each on 16 vCPUs (AMD EPYC, Intel Xeon).", "HSE06 single point in our DFT code, 4 runs (168 atoms): 610 to 1,222 s each on 16 vCPUs (AMD EPYC, Intel Xeon)."]}